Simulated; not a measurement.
{"formula": "TlFe2AuI8", "space_group": "C2/m", "property": "relaxed structure and formation energy", "method": {"name": "r²SCAN+U+rVV10 (U = 2.5 eV on Fe)", "program": "our DFT code", "known_error": "On oxides and halides with a U in our tests, it missed measured formation enthalpies by 0.03 eV per atom and volumes by 2% on average. Its competing phases and elements may have used any of our builds. Put on one zero, their energies agreed within 0.13 meV per atom in nine of ten, but about one magnetic run in fifty ended in another state."}, "notes": ["The values with spin–orbit coupling rest on a further run, with no atom moved and the spins started along c. All the others leave it out. In our tests on six compounds, our DFT code and VASP differed by 0.01 eV per atom on average in the coupling's effect on the formation energy.", "The hull is built from a list of measured and predicted phases of these elements, in the same method. Most of those were relaxed by a learned potential and then loosely by DFT, which in a few left the potential's cell as it was.", "The energies of the metals with a U, and of O₂, F₂ and Cl₂, each have a shift that is fitted to measured formation enthalpies.", "A label such as I1 counts that element's sites, in the structure's order.", "Our list of phases has no other structure of this formula, so none was compared.", "Its gap is called direct or indirect in the zone of the magnetic cell, which is twice as large as the crystal's primitive cell and folds its bands.", "In our tests on five chlorides and bromides, the gap in r²SCAN with a U was up to 1.5 eV too narrow.", "r²SCAN+U+rVV10 can choose the wrong magnetic order, or give one to a crystal that really has none."], "caution": "Some of these results are doubtful; see the notes after them.", "structure": {"cell": {"a": 11.28, "b": 8.462, "c": 9.977, "beta": 96.46}, "sites": [["Tl", "2a", 0, 0, 0], ["Fe", "4i", 0.3802, 0, 0.7299], ["Au", "2c", 0, 0, 0.5], ["I", "4i", 0.242, 0, 0.5037], ["I", "4i", 0.2956, 0, 0.9556], ["I", "8j", -0.017, 0.2571, 0.2759]], "relaxed_in": "r²SCAN+U+rVV10 (U = 2.5 eV on Fe)", "before_relaxation": {"source": "a calculated one from the Alexandria database", "space_group": "C2/m", "cell": {"a": 11.916, "b": 8.894, "c": 10.725, "beta": 101.19}, "sites": [["Tl", "2a", 0, 0, 0], ["Fe", "4i", 0.3649, 0, 0.7484], ["Au", "2c", 0, 0, 0.5], ["I", "4i", 0.2243, 0, 0.5247], ["I", "4i", 0.2778, 0, 0.9447], ["I", "8j", 0.0095, 0.2679, 0.2521]]}}, "values": {"formation_energy_eV_per_atom": -0.233, "energy_above_hull_meV_per_atom": 130, "band_gap_eV": 0.49, "gap_is_direct": false, "least_direct_gap_eV": 0.65, "density_g_per_cm3": 5.36, "volume_Å3_per_atom": 39.43, "magnetic_order": "antiferromagnetic", "kind_of_order_is_decided_in_this_method": true, "net_moment_μB_per_formula_unit": 0.0, "formation_energy_with_spin_orbit_eV_per_atom": -0.205, "band_gap_with_spin_orbit_eV": 0.43, "dimensions_of_bonding": 3, "is_polar": false, "nearest_neighbours_Å": {"Fe–I": 2.54, "Au–I": 2.73, "Tl–I": 3.41}, "neighbours": {"Tl": "6 I (2 at 3.41 and 4 at 3.53 Å) [TlI₆ octahedron, angles 76 to 104°]", "Fe": "4 I (1 at 2.54, 2 at 2.57 and 1 at 2.59 Å) [FeI₄ tetrahedron, angles 106 to 121°]", "Au": "6 I (2 at 2.73 and 4 at 3.11 Å, the nearest two 180° apart)", "I1": "1 Fe at 2.59 Å and 1 Au at 2.73 Å (Fe–I–Au 121°)", "I2": "1 Fe at 2.54 Å and 1 Tl at 3.41 Å (Fe–I–Tl 126°)", "I3": "1 Fe at 2.57 Å, 1 Au at 3.11 Å (Fe–I–Au 126°) and 1 Tl at 3.53 Å"}, "lowest_mixture_of_other_formulas": [{"formula": "FeI2", "space_group": "C2/m", "share_of_atoms": 0.5, "formation_energy_eV_per_atom": -0.431, "structure_is_from": "the Materials Project"}, {"formula": "TlAuI4", "space_group": "P2_1/c", "share_of_atoms": 0.5, "formation_energy_eV_per_atom": -0.294, "structure_is_by_analogy": true}], "energy_above_that_mixture_meV_per_atom": 130}, "notes_on_the_results": {"notes": ["DFT reaches this structure both by itself and after a learned potential has taken the relaxation's first steps. No distortion of lower symmetry was looked for, except any that an order of spins or orbitals brings, so the crystal may be unstable against one.", "The crystal's relaxation moved far from the starting structure.", "Through its 6 I, Tl shares edges with 2 Au, and corners with 6 Fe. Through its 4 I, Fe shares corners with 3 Tl and 3 Au. Through its 6 I, Au shares edges with 2 Tl, and corners with 6 Fe.", "The formation energy is relative to hcp Tl, Fe's fitted energy, fcc Au and solid I₂.", "Occupations of the d shells' natural orbitals, out of 1 for each spin, with U = 2.5 eV on Fe: Fe, majority 1.00 × 5 and minority 0.40, 0.37, 0.23, 0.12, 0.10.", "The electrons with a U may settle in several states, and this is the lowest that a search found in this cell.", "Spin–orbit coupling changes the gap by at most a third, and on average narrows the direct gaps by under a third of the least one, so the bands are taken not to be inverted by it. Its band edges weren't searched for again with spin–orbit coupling, so its gap with that may be too wide."]}, "run_times": {"relaxation_and_ground_state": ["The learned potential PET-OMat, first guess at the structure, which DFT may not use (12 atoms): 11 s on 4 vCPUs (AMD EPYC).", "Our DFT code, r²SCAN+U+rVV10 single point, 4 runs (12 atoms): from 22 s (30 k-points, light settings) to 39 s (18 k-points, spin-polarised) on 4 vCPUs (Intel Xeon), summing to 2.2 min.", "Our DFT code, r²SCAN+U+rVV10 single point, 27 runs (spin-polarised): from 5 s (12 atoms, 30 k-points, light settings) to 44 s (24 atoms, 18 k-points, light settings) on 16 vCPUs, summing to 9.7 min.", "Our DFT code, r²SCAN+U+rVV10 relaxation, 7 runs (spin-polarised): from 15 s (12 atoms, 24 k-points, 2 steps) to 92 s (24 atoms, 24 k-points, 8 steps) on 16 vCPUs, summing to 5.8 min.", "Our DFT code, r²SCAN+U+rVV10 search for the lowest filling of the orbitals (24 atoms, 4 k-points, spin-polarised, light settings): 2.5 min on 4 vCPUs (Intel Xeon).", "Our DFT code, r²SCAN+U+rVV10 single point with band energies, 3 runs (24 atoms, spin-polarised): from 49 s (15 k-points, bands at 12 k-points) to 5.2 min (48 k-points, bands at 75 k-points) on 16 vCPUs (Intel Xeon), summing to 9.0 min.", "Our DFT code, r²SCAN+U+rVV10+SOC single point with band energies (24 atoms, 15 k-points, bands at 12 k-points): 2.3 min on 16 vCPUs (Intel Xeon).", "Together these used 7.5 vCPU-hours."]}}